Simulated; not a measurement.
{"formula": "SrBi5O9", "space_group": "P1", "property": "plasma frequency and Fermi velocity", "method": {"name": "r²SCAN+rVV10", "program": "The DFT code and BoltzTraP2 26.3.1", "known_error": "In our tests on 28 metals, its plasma frequencies missed the measured ones by 13% in the median and were mostly too high, most of all in the magnets Fe and FeSn, at 1.7 and 2.6 times the measured."}, "notes": ["BoltzTraP2 interpolated the bands from 1122 irreducible k-points. The sums over the Fermi surface are at 300 K, without spin–orbit coupling. The plasma frequency is Drude's, unscreened. All electrons are taken to have one mean free path λ, which isn't calculated. Correlations that make electrons heavier are left out."], "caution": "Some of these results are doubtful; see the notes after them.", "values": {"plasma_frequency_eV": 1.48, "rms_fermi_velocity_1e5_m_per_s": 5.54, "resistivity_times_mean_free_path_1e-16_ohm_m2": 124, "lowest_plasma_frequency_eV": 0.06, "highest_plasma_frequency_eV": 2.52, "resistivity_times_mean_free_path_along_best_axis_1e-16_ohm_m2": 42.5, "resistivity_times_mean_free_path_along_worst_axis_1e-16_ohm_m2": null}, "structure": {"cell": {"a": 3.94, "b": 6.837, "c": 9.529, "alpha": 89.96, "beta": 87.7, "gamma": 91.51}, "sites": [["Sr", "1a", 0, 0, 0], ["Bi", "1a", 0.0285, 0.362, 0.6452], ["Bi", "1a", 0.4905, 0.1686, 0.3195], ["Bi", "1a", 0.4959, 0.4827, 0.9626], ["Bi", "1a", 0.5826, 0.8376, 0.6561], ["Bi", "1a", 1.103, 0.6703, 0.3042], ["O", "1a", 0.0665, 0.3149, 0.8639], ["O", "1a", 0.0907, 0.7849, 0.5765], ["O", "1a", -0.1138, 0.9654, 0.2768], ["O", "1a", 0.4823, 0.2062, 0.1018], ["O", "1a", 0.5155, 0.8702, 0.8682], ["O", "1a", 0.5918, 0.5206, 0.7177], ["O", "1a", 0.6276, 0.144, 0.6069], ["O", "1a", 0.6962, 0.4678, 0.3482], ["O", "1a", 1.0702, 0.6408, 0.0854]], "relaxed_in": "r²SCAN+rVV10", "starting_structure": "a calculated one from the Materials Project"}, "ground_state": {"method": "r²SCAN+rVV10", "program": "dft", "energy_above_hull_meV_per_atom": 91, "magnetic_order": "none"}, "notes_on_the_results": {"notes": ["The plasma frequency is 2.52 eV along a, 0.40 normal to the ac plane and 0.06 normal to the ab plane, with a root mean square of 1.48. On their own k-mesh, these sums have 0.047 states per eV and atom at the Fermi level.", "The resistivity times λ is 42.5 × 10⁻¹⁶ Ω m² along a, 1700 normal to the ac plane and 78000 normal to the ab plane, with a harmonic mean of 124. A product of over 999 isn't given as a value, since it is only rough, and the k-mesh's noise can make it far too low.", "A plasma frequency under 0.2 eV may be mostly the k-mesh's noise.", "Its free electrons move almost only along one direction. Such a metal often opens a gap by a Peierls distortion, which needs a larger cell or less symmetry than the relaxation allows.", "The remaining notes are on the crystal's structure and ground state.", "The crystal's relaxation moved far from the starting structure.", "Started from a learned potential's guess instead, DFT relaxes the crystal into another form, with space group P1 and 16.86 Å³ per atom, which is 10 meV per atom lower, and which the energy above the hull doesn't count."]}, "run_times": {"this_property": ["r²SCAN+rVV10 single point with band energies, 5 runs (15 atoms, 168 k-points): from 27 s (bands at 146 k-points) to 81 s (bands at 1,122 k-points) on 16 vCPUs (AMD EPYC), summing to 4.0 min.", "BoltzTraP2, band interpolation and Boltzmann transport, 3 runs (15 atoms, 1 band): from 3 s (146 irreducible k-points) to 6 s (1,122 irreducible k-points) on 4 vCPUs (Intel Xeon), summing to 12 s.", "Together these used 65 vCPU-minutes."]}}